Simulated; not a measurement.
{"formula": "Pt3Sn2Bi", "space_group": "Cmcm", "property": "Mössbauer parameters", "of": {"nucleus": "119Sn"}, "method": {"name": "r²SCAN", "program": "dft", "known_error": "In our tests its isomer shifts missed 27 measured ones by 0.12 mm/s on average, and its splittings were typically a quarter off, and too large for tin(II)."}, "notes": ["The parameters are for atoms at rest. Velocities are for the γ ray of 23.87 keV. The splitting has the sign of eQVzz, for the excited level's tabulated quadrupole moment Q of −132 mb (Stone, IAEA, INDC(NDS)-0833, 2021).", "The isomer shift is against CaSnO₃ or SnO₂, from the density at the nucleus by a straight line that is fitted to the measured shifts of 27 sites. How well it ranks similar crystals hasn't been tested.", "Spin–orbit coupling is left out, which can move the gradients at and beside Pt, Sn and Bi. In our tests it moved some heavy elements' by next to nothing, and Bi's in Bi₂Se₃ by over half."], "structure": {"cell": {"a": 12.696, "b": 7.262, "c": 5.511}, "sites": [["Pt", "4a", 0, 0, 0], ["Pt", "8e", 0.322, 0, 0], ["Sn", "8g", 0.1643, 0.1682, 0.25], ["Bi", "4c", 0, 0.6623, 0.25]], "relaxed_in": "r²SCAN", "starting_structure": "a calculated one from the Alexandria database"}, "values": {"sites": {"Sn": {"isomer_shift_mm_per_s": 1.76, "quadrupole_splitting_mm_per_s": -0.43, "Vzz_1e21_V_per_m2": 5.11, "asymmetry": 0.21, "Vzz_axis": "along c"}}}, "ground_state": {"method": "r²SCAN", "program": "dft", "energy_above_hull_meV_per_atom": 18, "magnetic_order": "none"}, "notes_on_the_results": {"notes": ["By Löwdin's projections, Sn's valence shell holds 1.51 s and 2.57 p electrons, of which the p orbital along the axis of Vzz holds 0.82 electrons, and the two across it 0.88 each on average. These counts move charge from anions to cations, so they compare only between sites with like neighbours, and to about 0.03 electron. In our tests an imbalance of under 0.2 electron followed the gradient poorly. In a few test crystals an s electron was worth about +3.6 mm/s of shift, and a p electron −0.4.", "The remaining notes are on the crystal's structure and ground state.", "Another structure of this formula, one from our own calculations in space group Cmcm too but with its atoms arranged differently, lies 16 meV per atom below the crystal."]}, "run_times": {"this_property": ["r²SCAN single point with electric field gradients, 2 runs (12 atoms): 9 s (360 k-points) and 17 s (720 k-points) on 16 vCPUs (AMD EPYC).", "r²SCAN single point (12 atoms, 360 k-points): 11 s on 16 vCPUs (AMD EPYC).", "Together these used 9.9 vCPU-minutes."]}}